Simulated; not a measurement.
{"formula": "Ca2LaPt", "space_group": "Pnma", "property": "relaxed structure and formation energy", "method": {"name": "r²SCAN", "program": "our DFT code", "known_error": "On alloys and other crystals with few anions or none in our tests, it missed measured formation enthalpies by 0.05 eV per atom and volumes by 1.5% on average. Its competing phases and elements may have used any of our builds. Put on one zero, their energies agreed within 0.13 meV per atom in nine of ten, but about one magnetic run in fifty ended in another state."}, "notes": ["A learned potential took the relaxation's first steps, and DFT finished it. No distortion of lower symmetry was looked for, except any that an order of spins or orbitals brings, so the crystal may be unstable against one.", "The values with spin–orbit coupling rest on a further run, with no atom moved and the spins started along c. All the others leave it out. In our tests on six compounds, our DFT code and VASP differed by 0.01 eV per atom on average in the coupling's effect on the formation energy.", "The hull is built from a list of measured and predicted phases of these elements, in the same method. Most of those were relaxed by a learned potential and then loosely by DFT, which in a few left the potential's cell as it was.", "In our tests the cohesive energies of 22 transition metals missed by 0.4 eV per atom on average, and a compound carries its elements' errors in proportion.", "The states at the Fermi level are averaged over about 0.1 eV.", "The formation energy is relative to fcc Ca, double hcp La and fcc Pt."], "caution": "Some of these results are doubtful; see the notes after them.", "structure": {"cell": {"a": 7.649, "b": 9.935, "c": 6.641}, "sites": [["Ca", "8d", 0.1711, 0.0684, 0.167], ["La", "4c", 0.047, 0.25, 0.6443], ["Pt", "4c", 0.3786, 0.25, 0.4596]], "relaxed_in": "r²SCAN", "before_relaxation": {"source": "a calculated one from the Alexandria database", "space_group": "Pnma", "cell": {"a": 7.689, "b": 9.903, "c": 6.607}, "sites": [["Ca", "8d", 0.1738, 0.0668, 0.1631], ["La", "4c", 0.0431, 0.25, 0.6437], ["Pt", "4c", 0.3776, 0.25, 0.4576]]}}, "values": {"formation_energy_eV_per_atom": -0.631, "energy_above_hull_meV_per_atom": 44, "cohesive_energy_eV_per_atom": 4.08, "band_gap_eV": 0.0, "states_at_fermi_level_per_eV_per_atom": 0.89, "unenhanced_sommerfeld_coefficient_mJ_per_K2_per_mol_of_atoms": 2.09, "density_g_per_cm3": 5.45, "volume_Å3_per_atom": 31.54, "magnetic_order": "ferromagnetic", "kind_of_order_is_decided_in_this_method": false, "net_moment_μB_per_formula_unit": 0.5, "formation_energy_with_spin_orbit_eV_per_atom": -0.613, "band_gap_with_spin_orbit_eV": 0.0, "states_at_fermi_level_with_spin_orbit_per_eV_per_atom": 0.95, "dimensions_of_bonding": 3, "is_polar": false, "nearest_neighbours_Å": {"La–Pt": 2.82, "Ca–Pt": 2.99}, "neighbours": {"Ca": "3 Pt (1 at 2.99, 1 at 3.09 and 1 at 3.47 Å, the nearest two 102° apart), 4 Ca (1 at 3.61, 1 at 3.69 and 2 at 3.79 Å) and 3 La (1 at 3.77, 1 at 3.79 and 1 at 3.83 Å)", "La": "2 Pt at 2.82 and 2.93 Å (142° apart) and 6 Ca (2 at 3.77, 2 at 3.79 and 2 at 3.83 Å)", "Pt": "2 La at 2.82 and 2.93 Å and 6 Ca (2 at 2.99, 2 at 3.09 and 2 at 3.47 Å)"}, "lowest_mixture_of_other_formulas": [{"formula": "Ca4LaPt2", "space_group": "C2/c", "share_of_atoms": 0.636, "formation_energy_eV_per_atom": -0.759, "structure_is_from": "our own calculations"}, {"formula": "La7Pt3", "space_group": "P6_3mc", "share_of_atoms": 0.227, "formation_energy_eV_per_atom": -0.844, "structure_is_from": "the Materials Project"}, {"formula": "Ca", "share_of_atoms": 0.136}], "energy_above_that_mixture_meV_per_atom": 44}, "notes_on_the_results": {"notes": ["Another structure of this formula, one from Alexandria in space group Cmcm, lies 5 meV per atom below the crystal, which counts as a tie, and its volume is about 2% larger.", "The magnetic order is undecided, since a rougher run with opposed spins, which are slight within the atomic spheres, ended near or below parallel spins and wasn't followed up. DFT often gives a metal weak moments that the real one lacks, so this one's may not be real."]}, "run_times": {"relaxation_and_ground_state": ["The learned potential PET-MAD, first guess at the structure, which DFT may not use (16 atoms): 8 s on 4 vCPUs (AMD EPYC).", "Our DFT code, r²SCAN single point, 2 runs (16 atoms): 27 s (72 k-points, light settings) and 90 s (24 k-points, spin-polarised) on 4 vCPUs (Intel Xeon).", "Our DFT code, r²SCAN single point, 8 runs (16 atoms): from 21 s (180 k-points) to 91 s (72 k-points, spin-polarised, light settings) on 16 vCPUs, summing to 5.6 min.", "Our DFT code, r²SCAN relaxation (16 atoms, 72 k-points, 5 steps): 16 s on 16 vCPUs (Intel Xeon).", "Our DFT code, r²SCAN single point with band energies (16 atoms, 180 k-points, bands at 114 k-points, spin-polarised): 2.3 min on 16 vCPUs (Intel Xeon).", "Our DFT code, r²SCAN single point with density of states (16 atoms, 54 k-points, 432-point k-mesh for the density of states, spin-polarised): 96 s on 16 vCPUs (Intel Xeon).", "Our DFT code, r²SCAN+SOC single point with density of states (16 atoms, 54 k-points, 432-point k-mesh for the density of states): 5.4 min on 16 vCPUs (Intel Xeon).", "Together these used 4.2 vCPU-hours."]}}